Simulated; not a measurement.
{"formula": "Cs2Zn3O4", "space_group": "Ibam", "property": "electric field gradients and quadrupole couplings", "method": {"name": "r²SCAN", "program": "dft", "known_error": "In our tests on 74 crystals, 83 quadrupole couplings of various elements lay typically 10% from the measured ones, and within 25% four times in five, though small ones can be far off."}, "notes": ["The gradients are for atoms at rest. Vzz is the tensor's principal value of largest size. A coupling is the size of eQVzz/h, for the isotope's tabulated quadrupole moment Q (Stone, IAEA, INDC(NDS)-0833, 2021). A site's number counts its element's sites in the structure's order.", "The remaining notes are on the crystal's structure and ground state.", "The gap in r²SCAN is typically 20 to 30% too narrow, by our tests."], "caution": "Some of these results are doubtful; see the notes after them.", "values": {"sites": {"Cs": {"Vzz_1e21_V_per_m2": 5.81, "asymmetry": 0.65, "isotope": "133Cs", "quadrupole_coupling_size_MHz": 0.482, "highest_NQR_line_MHz": 0.099}, "Zn1": {"Vzz_1e21_V_per_m2": 4.45, "asymmetry": 0.91, "Vzz_axis": "along c", "isotope": "67Zn", "quadrupole_coupling_size_MHz": 13.1, "highest_NQR_line_MHz": 3.52}, "Zn2": {"Vzz_1e21_V_per_m2": -8.18, "asymmetry": 0.75, "Vzz_axis": "at 21° to its shortest bond (to O)", "isotope": "67Zn", "quadrupole_coupling_size_MHz": 24.1, "highest_NQR_line_MHz": 6.65}, "O": {"Vzz_1e21_V_per_m2": 3.38, "asymmetry": 0.3, "isotope": "17O", "quadrupole_coupling_size_MHz": 2.09, "highest_NQR_line_MHz": 0.617}}}, "structure": {"cell": {"a": 5.231, "b": 9.681, "c": 12.172}, "sites": [["Cs", "8j", 0.2495, 0.3778, 0], ["Zn", "4a", 0, 0, 0.25], ["Zn", "8g", 0, 0.2913, 0.25], ["O", "16k", 0.2094, 0.1389, 0.1681]], "relaxed_in": "r²SCAN", "starting_structure": "a calculated one from the Open Quantum Materials Database"}, "ground_state": {"method": "r²SCAN", "program": "dft", "energy_above_hull_meV_per_atom": 0, "magnetic_order": "none"}, "notes_on_the_results": {"notes": ["Where the asymmetry is near 1, Vzz's sign and axis say little."]}, "run_times": {"this_property": ["r²SCAN single point with electric field gradients (18 atoms, 135 k-points): 25 s on 4 vCPUs (Intel Xeon)."]}}